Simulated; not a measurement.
{"formula": "AgNiSbS3", "space_group": "P2_12_12_1", "property": "band gap under pressure", "method": {"name": "r²SCAN, from cells of slightly less and more volume with the shape and atoms relaxed, at 0 K", "program": "dft", "known_error": "In our tests of r²SCAN on nine mostly stiff crystals without moments, the gap's dE/d ln V was on average 1.0 eV from the measured one and its dE/dP 7 meV per GPa, though a soft crystal's error per GPa can be many times that."}, "notes": ["The slopes leave out spin–orbit coupling, which can change them.", "The remaining notes are on the crystal's structure and ground state.", "r²SCAN puts Cu's and Ag's filled d levels too high, so such a compound's gap is typically 0.6 to 1.1 eV too narrow, and can close."], "caution": "Some of these results are doubtful; see the notes after them.", "values": {"gap_slope_with_pressure_meV_per_GPa": null, "gap_slope_with_log_volume_eV": null, "least_direct_gap_slope_with_log_volume_eV": 0.83, "hydrostatic_bulk_modulus_GPa": 28.8}, "structure": {"cell": {"a": 5.075, "b": 7.727, "c": 13.024}, "sites": [["Ag", "4a", 0.0277, 0.1283, 0.4399], ["Ni", "4a", 0.018, 0.6125, 0.7445], ["Sb", "4a", -0.0054, 0.1524, 0.1333], ["S", "4a", 0.1638, 0.1246, 0.911], ["S", "4a", 0.1952, 0.3563, 0.7097], ["S", "4a", 0.2126, 0.6047, 0.8942]], "relaxed_in": "r²SCAN", "starting_structure": "a calculated one from the Open Quantum Materials Database"}, "ground_state": {"method": "r²SCAN", "program": "dft", "energy_above_hull_meV_per_atom": 33, "band_gap_eV": 0.69, "band_gap_with_spin_orbit_eV": 0.67, "magnetic_order": "none"}, "notes_on_the_results": {"notes": ["With 2% less and more volume (steps of 0.02 in ln V), and the shape and atoms relaxed, the pressure changes by +0.58 and −0.58 GPa, which is a bulk modulus of 28.8 GPa. Each 1% of volume changes a by 0.83%, b by 0.05% and c by 0.12%.", "The r²SCAN gap changes by −23 meV when squeezed and by +13 meV when stretched. Those make no single slope, as the top of the valence bands moves to another k-point when stretched. The squeezed side alone gives a dE/d ln V of 1.16 eV and the stretched side 0.63, and neither counts as a result.", "The least direct gap changes by −19 meV when squeezed and by +14 meV when stretched, so its dE/d ln V is 0.83 eV and its dE/dP is −28.7 meV per GPa.", "A slope of under 1 eV in the volume is within the method's error, so even its sign is unsure."]}, "run_times": {"this_property": ["r²SCAN relaxation in a fixed cell, 8 runs (24 atoms, 80 k-points): from 54 s (3 steps) to 2.6 min (7 steps) on 16 vCPUs (Intel Xeon), summing to 12 min.", "r²SCAN single point with band energies, 3 runs (24 atoms): from 22 s (40 k-points, bands at 27 k-points) to 36 s (48 k-points, bands at 27 k-points) on 16 vCPUs (Intel Xeon), summing to 83 s.", "Together these used 3.6 vCPU-hours."]}}